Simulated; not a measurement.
{"material": "Mo(110) on TeO₂(101) (paratellurite structure)", "family": "metal films on ceramics with which they would react", "design": {"metal": "Mo(110)", "substrate": "TeO2(101)"}, "interface": "Mo(110) on TeO₂(101) (paratellurite structure)", "metal_structure": "bcc", "model": "A clean film on a clean face, at 0 K. It is strained to a common cell with at least six of its atoms to a layer, and never to a smaller one or a multiple of that, even where the two lattices match, so it usually meets the face at many different sites. The work of adhesion is the work to part them, or twice the metal's surface energy if that is less. The contact angle follows from it by the Young–Dupré equation.", "method": "r²SCAN+rVV10 with PAW at 450 eV, in the DFT code. The learned potential PET-MAD searched for the face's reconstruction and the film's placing, and DFT relaxed the lowest that it found, with the ceramic's lower half held and the film's outer layers rigid. There is no dipole correction. Each material's crystal and surface energy, and an insulator's band edges, were calculated once beforehand, and aren't among this design's timed runs.", "check_against_measurements": {"summary": "This method failed its check. On 45 pairs that would react, changes in the work of adhesion were 1.3 J/m² from those of liquid drops, mostly read at second hand, where 0.45 was allowed and predicting none gives 0.94. Under half of the large changes had the right sign. The drops' works were divided by 0.78, for temperature. A real drop lies on the products of its reaction, while this film lies on the unreacted crystal. The angle was not scored, and the height and any barrier are unchecked.", "properties": {}}, "caution": "Some of these results are doubtful; see the notes after them.", "work_of_adhesion_J_per_m2": 3.42, "work_to_part_J_per_m2": 3.42, "work_to_part_before_sides_relax_J_per_m2": 10.35, "work_to_part_by_PET_MAD_J_per_m2": 2.82, "given_back_as_sides_relax_J_per_m2": {"film": 0.16, "ceramic": 6.77}, "contact_angle_degrees": 89, "metal_surface_energy_J_per_m2": 3.37, "ceramic_surface_energy_mean_of_both_faces_J_per_m2": 0.53, "first_layer_above_highest_ceramic_atom_angstrom": 1.1, "first_layer_to_nearest_ceramic_atom": {"Mo–Te": {"least_angstrom": 2.71, "mean_angstrom": 3.37, "film_atoms": 12, "film_atoms_near_the_least": 7, "near_means_within_angstrom": 0.35}, "Mo–O": {"least_angstrom": 1.98, "mean_angstrom": 2.13, "film_atoms": 12, "film_atoms_near_the_least": 11, "near_means_within_angstrom": 0.35}}, "in_the_top_angstrom_of_a_cell_of_the_bare_face": "3 O and 2 Te", "area_angstrom2": 86.3, "film_principal_strains": [0.0153, 0.0131], "angle_as_laid_between_film_shortest_in_plane_bond_and_face_shortest_repeat_degrees": 54.7, "k_mesh": [3, 3, 1], "electron_barrier_with_HSE06_edges_eV": 1.76, "ceramic_HSE06_gap_on_its_mesh_eV": 4.25, "barrier_range_over_the_middle_atoms_eV": 2.14, "barrier_definition": "The bulk's HSE06 conduction edge, lined up on the electrostatic potential at the slab's middle atoms, less the slab's r²SCAN+rVV10 Fermi level. The range is the span of those atoms' line-ups. That span is between single sites of a thin, relaxed slab, and isn't the mean's error. In 173 test designs the innermost atoms alone moved the mean by at most about 0.25 eV.", "bulk_HSE06_and_r2SCAN_edges_seconds_on_16_CPUs": 32, "crystals": ["TeO₂ is indexed in P41212, with a = 4.788 Å, c = 7.630 Å, as DFT relaxed it. It started from the Crystallography Open Database's entry 1530871, which PET-MAD relaxed first."], "structure_relaxed_by_PET_MAD": {"cell_angstrom": [[-9.008, 0.0, 0.0], [0.0, -9.575, 0.0], [0.0, 0.0, 31.661]], "elements": ["Te", "Te", "O", "O", "O", "O", "O", "O", "Te", "Te", "O", "O", "O", "O", "Te", "Te", "O", "O", "O", "O", "O", "O", "Te", "Te", "Te", "Te", "O", "O", "O", "O", "O", "O", "Te", "Te", "O", "O", "O", "O", "Te", "Te", "O", "O", "O", "O", "O", "O", "Te", "Te", "Te", "Te", "O", "O", "O", "O", "O", "O", "Te", "Te", "O", "O", "O", "O", "Te", "Te", "O", "O", "O", "O", "O", "O", "Te", "Te", "Mo", "Mo", "Mo", "Mo", "Mo", "Mo", "Mo", "Mo", "Mo", "Mo", "Mo", "Mo", "Mo", "Mo", "Mo", "Mo", "Mo", "Mo", "Mo", "Mo", "Mo", "Mo", "Mo", "Mo", "Mo", "Mo", "Mo", "Mo", "Mo", "Mo", "Mo", "Mo", "Mo", "Mo", "Mo", "Mo", "Mo", "Mo", "Mo", "Mo", "Mo", "Mo", "Mo", "Mo", "Mo", "Mo", "Mo", "Mo"], "positions_angstrom": [[-6.805, -4.748, 5.586], [-6.805, -9.536, 5.586], [-8.862, -0.725, 5.708], [-8.862, -5.512, 5.708], [-5.053, -3.915, 5.5], [-5.053, -8.702, 5.5], [-2.329, -4.086, 5.995], [-2.329, -8.874, 5.995], [-3.59, -2.725, 6.303], [-3.59, -7.512, 6.303], [-7.541, -3.389, 6.652], [-7.541, -8.177, 6.652], [-6.134, -1.076, 7.036], [-6.134, -5.863, 7.036], [-0.887, -0.204, 7.188], [-0.887, -4.992, 7.188], [-2.133, -1.604, 7.422], [-2.133, -6.391, 7.422], [-8.699, -1.649, 8.345], [-8.699, -6.436, 8.345], [-4.24, -3.116, 8.042], [-4.24, -7.904, 8.042], [-6.954, -2.284, 8.329], [-6.954, -7.071, 8.329], [-3.885, -4.686, 9.475], [-3.885, -9.474, 9.475], [-6.538, -0.68, 9.624], [-6.538, -5.468, 9.624], [-2.103, -4.131, 9.65], [-2.103, -8.919, 9.65], [-8.51, -3.682, 10.205], [-8.51, -8.469, 10.205], [-0.969, -2.509, 10.493], [-0.969, -7.296, 10.493], [-4.771, -3.546, 10.691], [-4.771, -8.334, 10.691], [-3.387, -1.142, 11.062], [-3.504, -5.848, 11.239], [-7.161, -0.11, 11.324], [-7.201, -4.949, 11.36], [-8.535, -1.363, 11.623], [-8.706, -6.056, 11.683], [-5.916, -1.521, 12.276], [-6.147, -6.509, 12.233], [-1.625, -3.136, 12.162], [-1.678, -7.845, 12.173], [-4.261, -2.374, 12.251], [-4.345, -7.094, 12.416], [-1.412, -4.962, 13.468], [-1.368, -9.681, 13.311], [-4.424, -2.294, 15.964], [-3.872, -5.965, 14.031], [-8.757, -4.183, 13.961], [-8.809, -8.6, 13.902], [-5.392, -3.732, 13.783], [-6.841, -10.302, 15.387], [-8.079, -2.499, 15.027], [-8.712, -7.482, 15.497], [-2.478, -3.818, 14.706], [-2.719, -9.249, 14.443], [-0.587, -1.437, 14.728], [-1.152, -6.332, 14.975], [-5.071, -0.558, 16.03], [-4.298, -4.38, 15.153], [-5.69, -0.392, 17.926], [-6.002, -3.243, 18.337], [-3.913, 1.68, 18.436], [-2.874, -3.133, 18.391], [-8.255, -1.609, 18.3], [-6.046, -6.37, 18.372], [-1.501, 0.302, 17.284], [-0.072, -4.822, 17.509], [0.064, -0.017, 19.457], [-4.366, -0.007, 19.5], [-2.282, -1.548, 19.508], [0.05, -3.028, 19.603], [-6.638, -1.572, 19.462], [-4.471, -3.208, 19.557], [-2.161, -4.718, 19.504], [-0.025, -6.458, 19.663], [-6.853, -4.77, 19.434], [-4.412, -6.332, 19.547], [-2.176, 1.613, 19.545], [-6.875, 1.752, 19.515], [0.058, 1.589, 21.76], [-4.431, 1.633, 21.689], [-2.169, 0.049, 21.717], [0.076, -1.562, 21.719], [-6.674, 0.024, 21.679], [-4.431, -1.576, 21.712], [-2.187, -3.17, 21.708], [0.068, -4.787, 21.723], [-6.698, -3.174, 21.716], [-4.45, -4.749, 21.711], [-2.192, -6.336, 21.756], [-6.69, -6.377, 21.69], [0.067, 0.019, 23.938], [-4.437, 0.019, 23.938], [-2.185, -1.577, 23.938], [0.067, -3.173, 23.938], [-6.689, -1.577, 23.938], [-4.437, -3.173, 23.938], [-2.185, -4.769, 23.938], [0.067, -6.365, 23.938], [-6.689, -4.769, 23.938], [-4.437, -6.365, 23.938], [-2.185, 1.615, 23.938], [-6.689, 1.615, 23.938], [0.067, 1.615, 26.161], [-4.437, 1.615, 26.161], [-2.185, 0.019, 26.161], [0.067, -1.577, 26.161], [-6.689, 0.019, 26.161], [-4.437, -1.577, 26.161], [-2.185, -3.173, 26.161], [0.067, -4.769, 26.161], [-6.689, -3.173, 26.161], [-4.437, -4.769, 26.161], [-2.185, -6.365, 26.161], [-6.689, -6.365, 26.161]]}, "structure_relaxed_by_DFT": {"cell_angstrom": [[-9.008, 0.0, 0.0], [0.0, -9.575, 0.0], [0.0, 0.0, 31.661]], "elements": ["Te", "Te", "O", "O", "O", "O", "O", "O", "Te", "Te", "O", "O", "O", "O", "Te", "Te", "O", "O", "O", "O", "O", "O", "Te", "Te", "Te", "Te", "O", "O", "O", "O", "O", "O", "Te", "Te", "O", "O", "O", "O", "Te", "Te", "O", "O", "O", "O", "O", "O", "Te", "Te", "Te", "Te", "O", "O", "O", "O", "O", "O", "Te", "Te", "O", "O", "O", "O", "Te", "Te", "O", "O", "O", "O", "O", "O", "Te", "Te", "Mo", "Mo", "Mo", "Mo", "Mo", "Mo", "Mo", "Mo", "Mo", "Mo", "Mo", "Mo", "Mo", "Mo", "Mo", "Mo", "Mo", "Mo", "Mo", "Mo", "Mo", "Mo", "Mo", "Mo", "Mo", "Mo", "Mo", "Mo", "Mo", "Mo", "Mo", "Mo", "Mo", "Mo", "Mo", "Mo", "Mo", "Mo", "Mo", "Mo", "Mo", "Mo", "Mo", "Mo", "Mo", "Mo", "Mo", "Mo"], "positions_angstrom": [[-6.805, -4.748, 5.586], [-6.805, -9.536, 5.586], [-8.862, -0.725, 5.708], [-8.862, -5.512, 5.708], [-5.053, -3.915, 5.5], [-5.053, -8.702, 5.5], [-2.329, -4.086, 5.995], [-2.329, -8.874, 5.995], [-3.59, -2.725, 6.303], [-3.59, -7.512, 6.303], [-7.541, -3.389, 6.652], [-7.541, -8.177, 6.652], [-6.134, -1.076, 7.036], [-6.134, -5.863, 7.036], [-0.887, -0.204, 7.188], [-0.887, -4.992, 7.188], [-2.133, -1.604, 7.422], [-2.133, -6.391, 7.422], [-8.699, -1.649, 8.345], [-8.699, -6.436, 8.345], [-4.24, -3.116, 8.042], [-4.24, -7.904, 8.042], [-6.954, -2.284, 8.329], [-6.954, -7.071, 8.329], [-3.885, -4.686, 9.475], [-3.885, -9.474, 9.475], [-6.538, -0.68, 9.624], [-6.538, -5.468, 9.624], [-2.103, -4.131, 9.65], [-2.103, -8.919, 9.65], [-8.51, -3.682, 10.205], [-8.51, -8.469, 10.205], [-0.969, -2.509, 10.493], [-0.969, -7.296, 10.493], [-4.771, -3.546, 10.691], [-4.771, -8.334, 10.691], [-3.421, -1.123, 11.044], [-3.526, -5.827, 11.278], [-7.194, -0.111, 11.314], [-7.195, -4.965, 11.36], [-8.586, -1.336, 11.585], [-8.692, -6.077, 11.662], [-5.939, -1.55, 12.209], [-6.14, -6.535, 12.19], [-1.605, -3.109, 12.159], [-1.743, -7.864, 12.118], [-4.275, -2.366, 12.239], [-4.351, -7.136, 12.372], [-1.315, -4.935, 13.46], [-1.456, -9.733, 13.319], [-4.775, -1.874, 15.782], [-4.073, -6.16, 14.232], [-8.724, -4.096, 13.922], [-8.829, -8.663, 13.656], [-5.312, -3.806, 13.673], [-7.035, -9.819, 15.437], [-7.959, -2.249, 14.742], [-8.549, -7.587, 15.244], [-2.516, -3.935, 14.688], [-2.77, -9.155, 14.423], [-0.676, -1.4, 14.796], [-1.005, -6.366, 14.827], [-5.236, -0.135, 15.969], [-4.329, -4.496, 15.085], [-5.795, -0.062, 17.999], [-5.853, -3.25, 18.222], [-3.727, 1.638, 18.278], [-2.774, -3.229, 18.197], [-8.119, -1.664, 18.21], [-5.903, -6.464, 18.201], [-1.443, 0.142, 17.203], [0.144, -4.818, 17.332], [0.196, -0.095, 19.366], [-4.255, -0.029, 19.399], [-2.176, -1.625, 19.298], [0.207, -3.125, 19.462], [-6.505, -1.619, 19.358], [-4.326, -3.237, 19.492], [-2.06, -4.768, 19.331], [0.116, -6.484, 19.496], [-6.584, -4.846, 19.234], [-4.271, -6.403, 19.404], [-2.038, 1.585, 19.421], [-6.712, 1.593, 19.32], [0.214, 1.555, 21.611], [-4.308, 1.576, 21.536], [-2.019, -0.018, 21.563], [0.205, -1.606, 21.584], [-6.552, -0.018, 21.553], [-4.287, -1.626, 21.564], [-2.026, -3.229, 21.564], [0.209, -4.835, 21.564], [-6.584, -3.239, 21.593], [-4.311, -4.802, 21.56], [-2.043, -6.399, 21.61], [-6.563, -6.419, 21.539], [0.216, -0.028, 23.776], [-4.288, -0.028, 23.776], [-2.036, -1.624, 23.776], [0.216, -3.22, 23.776], [-6.539, -1.624, 23.776], [-4.288, -3.22, 23.776], [-2.036, -4.816, 23.776], [0.216, -6.412, 23.776], [-6.539, -4.816, 23.776], [-4.288, -6.412, 23.776], [-2.036, 1.567, 23.776], [-6.539, 1.567, 23.776], [0.216, 1.567, 25.999], [-4.287, 1.567, 25.999], [-2.035, -0.028, 25.999], [0.216, -1.624, 25.999], [-6.539, -0.028, 25.999], [-4.287, -1.624, 25.999], [-2.035, -3.22, 25.999], [0.216, -4.816, 25.999], [-6.539, -3.22, 25.999], [-4.287, -4.816, 25.999], [-2.035, -6.412, 25.999], [-6.539, -6.412, 25.999]]}, "notes_on_the_results": {"warnings": ["This interface has reacted: the film has pulled 5 O and 2 Te out of place, breaking each one's shortest bond to the ceramic. So these works are not those of an intact interface.", "The ceramic's top, from which the height is taken, is at its highest O, and 1.96 Å above the bare face's. Of the atoms in its outer 1 Å, 8 of 8 O have risen by 1.04 to 2.39 Å, 3 of 4 Te have risen by 0.45 to 1.11 Å and 1 of 4 Te has sunk by 0.43 Å.", "Relaxed from where they part, the two sides would give 4.65 J/m². The work to part is less, since a side lies lower when it's relaxed as it was first made.", "The ceramic itself would cleave for less than the work of adhesion, at 1.06 J/m².", "In every placing that PET-MAD tried, some atom left its layer, so this interface is not abrupt.", "By PET-MAD's energies of known phases, these two would react, by 0.73 eV an atom. This is their contact before any new phase has grown."]}, "run_times": ["search of a film's placings with PET-MAD (120 atoms): 332 s on 16 vCPUs (AMD EPYC).", "r²SCAN+rVV10 relaxation of a slab, 9 runs (48 to 120 atoms): 47 to 1,885 s each on 16 vCPUs (Intel Xeon).", "r²SCAN+rVV10 levels of a slab (120 atoms): 107 s on 16 vCPUs (Intel Xeon)."]}